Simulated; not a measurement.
{"formula": "CrRu3Ga2", "space_group": "P4/mmm", "property": "electric field gradients and quadrupole couplings", "method": {"name": "r²SCAN", "program": "dft", "known_error": "In our tests on 74 crystals, none a known magnet or with a U, 83 quadrupole couplings lay typically 10% from the measured ones, but small ones can be far off, and in four salts with nearly degenerate d orbitals Fe's Mössbauer splittings were mostly 1.6 to 3 times too large."}, "notes": ["The gradients are for atoms at rest. Vzz is the tensor's principal value of largest size. A coupling is the size of eQVzz/h, for the isotope's tabulated quadrupole moment Q (Stone, IAEA, INDC(NDS)-0833, 2021). A site's number counts its element's sites in the structure's order.", "The gradients are those of the magnetic state, whose order, uneven filling of the orbitals or slight distortion can give a site a gradient or an asymmetry that the structure's symmetry forbids. Where it makes a site's atoms differ, the largest is given. An NQR line leaves out the hyperfine field of that order, which would split it.", "The remaining notes are on the crystal's structure and ground state.", "r²SCAN puts the magnetic metals Cr, Fe and Co too low in energy beside many of their compounds, so one that has been made can seem unstable, most of all where that element is among its competing phases.", "r²SCAN can give a metal moments that are too large, or that the real one lacks, and can choose the wrong order."], "caution": "Some of these results are doubtful; see the notes after them.", "values": {"sites": {"Cr": {"Vzz_1e21_V_per_m2": -1.93, "asymmetry": 0.0, "isotope": "53Cr", "quadrupole_coupling_size_MHz": 7.01, "highest_NQR_line_MHz": 3.5}, "Ru1": {"Vzz_1e21_V_per_m2": 0.37, "asymmetry": 0.0, "isotope": "101Ru", "quadrupole_coupling_size_MHz": 4.13, "highest_NQR_line_MHz": 1.24}, "Ru2": {"Vzz_1e21_V_per_m2": -1.48, "asymmetry": 0.0, "isotope": "101Ru", "quadrupole_coupling_size_MHz": 16.5, "highest_NQR_line_MHz": 4.95}, "Ga": {"Vzz_1e21_V_per_m2": -1.09, "asymmetry": 0.0, "Vzz_axis": "along c", "isotope": "69Ga", "quadrupole_coupling_size_MHz": 4.49, "highest_NQR_line_MHz": 2.24}}}, "structure": {"cell": {"a": 2.975, "c": 9.039}, "sites": [["Cr", "1a", 0, 0, 0], ["Ru", "1d", 0.5, 0.5, 0.5], ["Ru", "2h", 0.5, 0.5, 0.1644], ["Ga", "2g", 0, 0, 0.3348]], "relaxed_in": "r²SCAN", "starting_structure": "a calculated one from the Alexandria database"}, "ground_state": {"method": "r²SCAN", "program": "dft", "energy_above_hull_meV_per_atom": 24, "magnetic_order": "ferromagnetic"}, "notes_on_the_results": {"notes": ["By Löwdin's projections, Ga's p orbital along the axis of Vzz holds 0.78 electrons, and the two across it 0.73 each on average. These counts move charge from anions to cations, so they compare only between sites with like neighbours, and to about 0.03 electron. In our tests an imbalance of under 0.2 electron followed the gradient poorly.", "At Cr, Ru1 and Ru2, a coarser mesh of k-points may change the gradient by up to a quarter, or by 0.04 × 10²¹ V/m² where it is small."]}, "run_times": {"this_property": ["r²SCAN single point with electric field gradients, 2 runs (6 atoms, spin-polarised): 27 s (2,250 k-points) and 38 s (4,704 k-points) on 16 vCPUs (AMD EPYC).", "r²SCAN single point (6 atoms, 1,152 k-points, spin-polarised): 74 s on 4 vCPUs (Intel Xeon).", "Together these used 22 vCPU-minutes."]}}